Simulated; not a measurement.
{"formula": "RbAuBr3", "space_group": "C2/m", "property": "Bader charges", "method": {"name": "r²SCAN+rVV10, with Bader's analysis of the density", "program": "our DFT code", "known_error": "In our tests on over 100 crystals, our DFT code's and VASP's mean charges of an element differed by 0.01 e in the median, and by about 0.3 e at most, in perchlorates, where our DFT code's match a calculation with all the electrons."}, "notes": ["Sites are numbered by element in the order of the structure's list, and are given only where an element's atoms differ by 0.05 e or more.", "A Bader charge is not an oxidation state: in a salt it's usually smaller, and in an alloy it also counts how the atoms share the space.", "Our own script averages the atoms' charges, and gives any maximum of the density on a bond between two like atoms of a non-metal or metalloid to those atoms.", "The values leave out spin–orbit coupling."], "caution": "The crystal's structure or ground state is in some doubt; see the notes after the results.", "structure": {"cell": {"a": 12.751, "b": 7.342, "c": 8.022, "beta": 120.32}, "sites": [["Rb", "4i", 0.2656, 0, 0.7676], ["Au", "2a", 0, 0, 0], ["Au", "2d", 0, 0.5, 0.5], ["Br", "4i", 0.279, 0, 0.3467], ["Br", "8j", 0.0308, 0.2382, 0.8082]], "relaxed_in": "r²SCAN+rVV10", "starting_structure": "a measured one from the Crystallography Open Database"}, "values": {"mean_charges_e": {"Rb": 0.87, "Au": 0.38, "Br": -0.42}, "charges_of_unlike_sites_e": {"Au1": 0.46, "Au2": 0.3, "Br1": -0.47, "Br2": -0.39}, "mean_basin_volumes_Å3": {"Rb": 30.1, "Au": 22.0, "Br": 36.3}}, "ground_state": {"method": "r²SCAN+rVV10", "program": "our DFT code", "energy_above_hull_meV_per_atom": 0, "magnetic_order": "none"}, "notes_on_the_results": {"notes": ["The remaining notes are on the crystal's structure and ground state.", "In r²SCAN+rVV10, a gap as narrow as this crystal's is often half the real one, or less."]}, "run_times": {"this_property": ["Our DFT code, r²SCAN+rVV10 single point with Bader charges (10 atoms, 120 k-points): 11 s on 16 vCPUs (AMD EPYC)."]}}